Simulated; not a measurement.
{"title": "Ga dissolved in NbAl₃", "series": ["Ga in intermetallic compounds, on a host atom's site", "Guests in NbAl₃, on the Al site", "Guests in NbAl₃, on the Nb site"], "method": "Plane-wave PAW DFT in our DFT code, in a neutral periodic cell of the ideal crystal, of fixed size, at 0 K, with no zero-point energy or spin–orbit coupling. The learned potential PET-OMat-S 1.0 proposed starting structures, and gives none of the values. r²SCAN relaxed them with quicker settings: a 2×2×2 k-mesh, a smearing of 0.2 eV, coarser grids, larger cores for a host's late metals, and plane waves that fade out around 390 eV. r²SCAN's energies are single points at those structures, on a 6×6×5 mesh (interpolated from a coarser one) with that cutoff at 390 eV and a search for lower electronic and magnetic states, and are extrapolated from a smearing of 0.1 eV to none. PBEsol, RPBE and optB86b-vdW gave single points on the coarse mesh, with spin only where r²SCAN has moments and with those structures stretched to each one's own lattice, and take r²SCAN's correction for the mesh.", "definitions": "A solution energy is that of putting one guest atom in the crystal, and is positive where that costs energy. The guest comes from orthorhombic (α) Ga. A removed host atom goes to a reservoir at either of two limits. Each is where the host meets that pure element (body-centred cubic Nb; face-centred cubic Al) or, if that comes first, where the other element's vacancies cost nothing. Each method has its own limits, which are named as in r²SCAN. These are outer bounds, which ignore antisites, the host's other compounds and any that the guest would form. A relaxation volume is by how much the defect would swell the crystal at a fixed shape (which the bulk modulus also assumes), from the cell's pressure. The strain energy is roughly what that swelling would take off the solution energy, and hasn't been taken off. A route's highest saddle includes the making of any vacancy, and so is its activation energy in equilibrium, along its easiest direction. Routes and sites that aren't listed aren't compared, and may be lower.", "known_errors": "These solution energies haven't been checked against measurements. In compounds, activation energies were on average 51% off the measured ones, and 9 of 10 were too high. That misses our mark for the values. In tests, a final mesh 1.6 times as dense moved 9 solution energies by 0.03 eV on average (0.9% of their size, and 0.06 eV at most). Cells of twice the size moved 15 solution energies by 0.05 eV on average (1.4% of their size, and 0.19 eV at most). VASP in our DFT code's place moved 9 solution energies by 0.01 eV on average (0.3% of their size, and 0.03 eV at most).", "host": {"name": "NbAl₃", "structure": "TiAl₃ type", "space_group": "I4/mmm (139)", "r²SCAN lattice constants, Å": [3.835, 3.835, 8.579], "r²SCAN bulk modulus, GPa": 136, "supercell": "108 sites, at least 11.5 Å from their images", "formation energy, eV per atom": {"r²SCAN": -0.48, "PBEsol": -0.42, "RPBE": -0.42, "optB86b-vdW": -0.42}, "r²SCAN mean Bader charges, e": {"Nb": -0.58, "Al": 0.19}, "r²SCAN chemical potentials, in eV from the pure elements'": {"Nb-rich": {"Nb": 0.0, "Al": -0.64}, "Al-rich": {"Nb": -1.93, "Al": 0.0}}}, "sites": {"on the Nb site": {"solution energy, eV": {"against pure Nb": {"r²SCAN": 3.8, "PBEsol": 3.25, "RPBE": 3.23, "optB86b-vdW": 3.27}, "Nb-rich": {"r²SCAN": 3.8, "PBEsol": 3.25, "RPBE": 3.23, "optB86b-vdW": 3.27}, "Al-rich": {"r²SCAN": 1.87, "PBEsol": 1.56, "RPBE": 1.56, "optB86b-vdW": 1.6}}, "agreement": "r²SCAN, PBEsol, RPBE and optB86b-vdW put its value against pure Nb from 3.23 to 3.80 eV, a spread of 15% of r²SCAN's value.", "in r²SCAN": {"guest's nearest atoms' distances, Å": {"Al": [2.73, 2.73, 2.73, 2.74, 2.92, 2.92, 2.92, 2.92, 2.92, 2.92, 2.93, 2.93]}, "guest's Bader charge, e": -0.69, "guest's Bader volume, Å³": 19.6, "guest's moment, μB": 0.0, "relaxation volume, Å³": 4.8, "those distances in the perfect crystal, Å": {"Al": [2.71, 2.71, 2.71, 2.71, 2.88, 2.88, 2.88, 2.88, 2.88, 2.88, 2.88, 2.88]}, "guest's distance from the site, Å": 0.01, "largest move of a host atom, Å": 0.06, "strain energy of the fixed cell, eV": 0.01, "atoms around the guest (x y z from it, Å)": "Al -1.93 -1.93 0.00; Al 1.94 -1.92 0.00; Al -1.93 1.94 0.00; Al 1.94 1.94 0.00; Al 0.00 -1.97 -2.15; Al 0.00 -1.97 2.15; Al -1.97 0.01 -2.15; Al -1.97 0.01 2.15; Al 1.99 0.01 2.15; Al 1.99 0.01 -2.15; Al 0.01 1.99 2.15; Al 0.01 1.99 -2.15"}}, "on the Al site": {"solution energy, eV": {"against pure Al": {"r²SCAN": 0.09, "PBEsol": -0.01, "RPBE": 0.11, "optB86b-vdW": 0.07}, "Nb-rich": {"r²SCAN": -0.55, "PBEsol": -0.57, "RPBE": -0.45, "optB86b-vdW": -0.49}, "Al-rich": {"r²SCAN": 0.09, "PBEsol": -0.01, "RPBE": 0.11, "optB86b-vdW": 0.07}}, "agreement": "r²SCAN, PBEsol, RPBE and optB86b-vdW put its value against pure Al from -0.01 to 0.11 eV, a spread of 133% of r²SCAN's value, and differ on its sign.", "in r²SCAN": {"guest's nearest atoms' distances, Å": {"Nb": [2.7, 2.7, 2.7, 2.7], "Al": [2.88, 2.88, 2.88, 2.88, 2.89, 2.89, 2.89, 2.89]}, "guest's Bader charge, e": -0.58, "guest's Bader volume, Å³": 17.0, "guest's moment, μB": 0.0, "relaxation volume, Å³": 0.0, "those distances in the perfect crystal, Å": {"Nb": [2.71, 2.71, 2.71, 2.71], "Al": [2.88, 2.88, 2.88, 2.88, 2.88, 2.88, 2.88, 2.88]}, "guest's distance from the site, Å": 0.0, "largest move of a host atom, Å": 0.01, "strain energy of the fixed cell, eV": 0.0, "atoms around the guest (x y z from it, Å)": "Nb -1.91 -1.91 0.00; Nb 1.91 -1.91 0.00; Nb 1.91 1.91 0.00; Nb -1.91 1.91 0.00; Al 1.92 0.00 2.15; Al 0.00 1.92 2.15; Al -1.92 0.00 2.15; Al 0.00 -1.92 2.15; Al 0.00 1.92 -2.16; Al 1.92 0.00 -2.15; Al -1.92 0.00 -2.16; Al 0.00 -1.92 -2.15", "each Wyckoff site's energy over the lowest, with the quicker settings, eV": [["2b", 0.0], ["4d", 0.08]]}}}, "compared": {"Nb-rich": {"lowest of these sites": {"r²SCAN": "Al site", "PBEsol": "Al site", "RPBE": "Al site", "optB86b-vdW": "Al site"}, "each route's highest saddle over the guest on its lowest site, eV": {"by Al vacancies": {"r²SCAN": 2.9, "PBEsol": 2.67, "RPBE": 2.45, "optB86b-vdW": 2.54}}}, "Al-rich": {"lowest of these sites": {"r²SCAN": "Al site", "PBEsol": "Al site", "RPBE": "Al site", "optB86b-vdW": "Al site"}, "each route's highest saddle over the guest on its lowest site, eV": {"by Al vacancies": {"r²SCAN": 3.54, "PBEsol": 3.24, "RPBE": 3.01, "optB86b-vdW": 3.1}}}}, "run_times": ["r²SCAN relaxation of the perfect supercell, in our DFT code (108 atoms): 38 s on 16 vCPUs (AMD EPYC).", "r²SCAN single points at the full cutoff, on the fine mesh with a search for lower electronic states, and on the coarse mesh, in our DFT code, 3 runs (108 atoms): 23 to 32 s each on one H100.", "single points in PBEsol, RPBE, optB86b-vdW, in our DFT code, 3 runs (108 atoms): 10 to 12 s each on one H100.", "relaxations of a reference crystal or molecule in each functional, in our DFT code, 8 runs (1 to 8 atoms): 5 to 217 s each on 8 vCPUs (AMD EPYC, Intel Xeon).", "a search for single sites' forms with the learned potential PET-OMat-S 1.0, which only proposes structures, 2 runs (108 atoms): 35 to 52 s each on 4 vCPUs (AMD EPYC).", "r²SCAN relaxations of one site, in our DFT code, 2 runs (108 atoms): 53 to 98 s each on 8 vCPUs (AMD EPYC 9755)."]}